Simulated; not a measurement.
{"formula": "LaNi6Sn6", "space_group": "Immm", "property": "optical response and colour of a metal", "method": {"name": "r²SCAN", "program": "dft", "known_error": "In our tests on 21 metals, its reflectance near 633 nm missed the measured one by 4 percentage points in the median, but by 19 to 28 in copper, TiN and AuAl₂, and in an earlier test by 38 in VN."}, "notes": ["The spectrum is that of independent particles, without local fields or spin–orbit coupling. The free electrons' damping isn't calculated, but taken as 0.1 eV. The transitions between bands are smeared by 0.1 eV, and their lifetimes, which would smooth peaks and dips, are left out.", "A reflectance is a flat surface's at normal incidence, and the colour is that of its mirror reflection in daylight. They and ε are means over polarisations. The film is free-standing and has that mean ε, and the sunlight is AM1.5G. The sphere is far smaller than the wavelength, and a value for a range is a mean over photon energy. The dip is the lowest clear local minimum from 390 to 750 nm, and its place is only rough.", "r²SCAN misplaces the f levels of La, so the transitions from or to them are unreliable.", "The lowest plasmon is taken as the first energy at which ε₁ rises through zero with an ε₂ under 2, or under 5 if that zero is sharp. The strongest peak of energy loss can lie far higher. Over 8 eV ε₁ often grazes zero, so the plasmon can be many eV wide, and another zero could have counted. Its energy hasn't been tested against measurement."], "structure": {"cell": {"a": 5.465, "b": 8.673, "c": 9.385}, "sites": [["La", "2a", 0, 0, 0], ["Ni", "4h", 0, 0.2502, 0.5], ["Ni", "8k", 0.25, 0.25, 0.25], ["Sn", "4g", 0, 0.3401, 0], ["Sn", "4i", 0, 0, 0.339], ["Sn", "4j", 0.5, 0, 0.1734]], "relaxed_in": "r²SCAN", "starting_structure": "a calculated one from the Alexandria database"}, "values": {"unscreened_plasma_energy_of_free_electrons_eV": 3.02, "least_unscreened_plasma_energy_over_polarisations_eV": 2.54, "polarisation_of_plasmon_and_onset": "along b", "lowest_plasmon_eV": 15.14, "interband_onset_eV": null, "reflectance_percent": {"450 nm": 46, "550 nm": 47, "633 nm": 51, "650 nm": 52}, "permittivity_at_633_nm": {"ε1": 2.7, "ε2": 19}, "dip_in_reflectance": {"wavelength_nm": 410, "reflectance_percent": 46}, "interband_ε2": {"0.5 eV": 63, "0.75 eV": 39, "1 eV": 38, "1.25 eV": 27, "1.5 eV": 21, "2 eV": 19, "3 eV": 15, "5 eV": 12}, "colour_CIELAB": {"L*": 75, "a*": 1, "b*": 2, "C*": 2}, "sunlight_absorbed_by_an_opaque_piece_percent": 46, "daylight_through_a_10_nm_film_percent": 25, "width_of_hyperbolic_range_eV": 0.0, "absorption_of_a_small_sphere_in_water_um2_per_um3": {"400 to 700 nm": 13, "700 to 1350 nm": 5.5}, "mean_interband_ε2_from_800_to_2500_nm": 35}, "ground_state": {"method": "r²SCAN", "program": "dft", "energy_above_hull_meV_per_atom": 137, "magnetic_order": "none"}, "notes_on_the_results": {"notes": ["The free electrons' plasma energy is 3.02 eV (2.5 along a, 3.7 along b and 2.7 along c). The plasmon is given for light polarised along b, where the crystal conducts best. That polarisation's ε₁ first rises through zero at 1.38 eV, but with an ε₂ of 18 that is too damped to count as a plasmon. The lowest zero that is sharp, or has little loss, is the plasmon at 15.14 eV.", "For light polarised along b, the ε₂ of the transitions between bands is already over 1 at 0.3 eV, the lowest energy that is looked at, so no onset is given. A clear window, in which it stays under 1 just above the plasmon, is looked for only where the plasmon lies under 5 eV.", "The absorption of a small sphere of it in water has no strong, clear peak between 0.5 and 5 eV, but rises to 45 μm² per μm³ by 5 eV. The sphere's plasmon needs ε₁ near −3.5 and a small ε₂.", "From 0.34 eV to 1.55 eV, ε₁ is negative for one polarisation and positive for another, and that is the widest of several such stretches. But to count as hyperbolic it has to be larger in size than ε₂ in both, and no such range is 0.05 eV wide. Within that stretch it comes nearest at 0.82 eV, where ε is 13 + 44i along a, −10 + 37i along b and 0.14 + 38i along c."]}, "run_times": {"this_property": ["r²SCAN single point with independent-particle optics (13 atoms, 288 k-points, 144-point k-mesh for the optics, 211 bands, k·p interpolation between the k-points): 4.6 min on 4 vCPUs (Intel Xeon)."]}}